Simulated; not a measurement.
{"formula": "KUGeO5", "space_group": "C2/c", "property": "Bader charges", "method": {"name": "r²SCAN+U (U = 1 eV on uranium), with Bader's analysis of the density", "program": "our DFT code", "known_error": "In our tests on over 100 crystals, our DFT code's and VASP's mean charges of an element differed by 0.01 e in the median, and by about 0.3 e at most, in perchlorates, where our DFT code's match a calculation with all the electrons."}, "notes": ["Sites are numbered by element in the order of the structure's list, and are given only where an element's atoms differ by 0.05 e or more.", "A Bader charge is not an oxidation state: in a salt it's usually smaller, and in an alloy it also counts how the atoms share the space.", "Our own script averages the atoms' charges, and gives any maximum of the density on a bond between two like atoms of a non-metal or metalloid to those atoms.", "The values leave out spin–orbit coupling.", "The remaining notes are on the crystal's structure and ground state.", "The ground state's moments on uranium are the spins alone, without the orbital moments that spin–orbit coupling brings. The real moments on uranium, and their order, may be quite different, or they may vanish.", "In our tests on UO₂, CeO₂ and CeF₃, the gap in r²SCAN+U was about 1 to 3 eV too narrow (against the measured gaps in Chen and Kaltsoyannis, J. Phys. Chem. C 126, 11426, 2022; Lukens et al., Chemical Science, 2023; and Itoh et al., Journal of Luminescence, 2009).", "With spin–orbit coupling a gap in r²SCAN+U is usually too narrow, so it needn't be nearer the real one than the gap without.", "r²SCAN+U can choose the wrong magnetic order, or give one to a crystal that really has none."], "values": {"mean_charges_e": {"K": 0.86, "U": 2.92, "Ge": 2.47, "O": -1.25}, "charges_of_unlike_sites_e": {"O1": -1.16, "O2": -1.27, "O3": -1.27}, "mean_basin_volumes_Å3": {"K": 19.1, "U": 15.6, "Ge": 8.3, "O": 16.9}}, "structure": {"cell": {"a": 7.327, "b": 9.648, "c": 7.947, "beta": 114.98}, "sites": [["K", "4e", 0, 0.3342, 0.25], ["U", "4a", 0, 0, 0], ["Ge", "4e", 0, 0.6861, 0.25], ["O", "4e", 0, 0.0663, 0.25], ["O", "8f", 0.089, 0.2079, 0.6196], ["O", "8f", 0.1913, 0.4249, 0.898]], "relaxed_in": "r²SCAN+U (U = 1 eV on uranium)", "starting_structure": "a calculated one from the Alexandria database"}, "ground_state": {"method": "r²SCAN+U", "program": "our DFT code", "energy_above_hull_meV_per_atom": 5, "magnetic_order": "antiferromagnetic"}, "run_times": {"this_property": ["Our DFT code, r²SCAN+U single point with Bader charges (16 atoms, 180 k-points, spin-polarised): 58 s on 16 vCPUs (AMD EPYC)."]}}